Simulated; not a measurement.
{"reaction": "[Au(H₂O)₄]³⁺ + C₂H₇NO ⇌ [Au(C₂H₇NO)(H₂O)₃]³⁺ + H₂O", "what": "Binding of C₂H₇NO, to give Au(III) with 1 × ethanolamine, at a net charge of +3", "ligand": {"name": "ethanolamine", "as_a_neutral_molecule": "C₂H₇NO", "SMILES_without_its_movable_protons,_and_with_its_donors_numbered": "[NH2:1]CC[O-:2]"}, "about": "An equilibrium in water at 25 °C and infinite dilution, of the sort that decides what wet etches, cleans and polishes dissolve and keep in solution. A complex here has one central atom, and is given in its lowest form found, with whatever number of bound waters that has. Ions and ligands are crossed to fill series, so many of these species would really precipitate, polymerise or react further, or form too slowly to be seen, and none of that is considered.", "series": ["Binding of C₂H₇NO, to give M(III) with 1 × ethanolamine, at a net charge of +3", "Binding of L, with a charge of 0, to give Au(III) with 1 × L, at a net charge of +3", "Binding of C₂H₇NO, to give Au(III) with n × ethanolamine, at a net charge of +3"], "method": {"solvent": "There are two models of the water, both inside a continuum. The fuller one gives each solute 12 explicit outer waters, beyond any that are bound to its centre. The other has no outer waters. The continuum has no hydrogen bonds, and hydrates small or highly charged ions too weakly, so without outer waters a reaction that neutralises charge is often too favourable by many powers of ten.", "structures": "The learned potential OrbMol-v2, with a cheap continuum and corrections from DFT, searched the number of bound waters, the donors, the protons' places, the shape and the conformation. The lowest forms were then relaxed in B3LYP-D4 by PySCF, in C-PCM water with SMD's radii, with def2-SVP on H to F, def2-TZVP on heavier atoms (less the main groups' f functions), and diffuse functions on N, chalcogens and halogens. They were ranked by their free energy in ωB97M-V, the main method, less 8 kJ/mol for each bound water, which is our estimate of its gain from outer waters. The lowest was given outer waters, as were any close second and any likely form with one or two more bound waters, which may last only among outer ones. The lowest of those was then taken, by that method and the potential's vibrations, or by DFT's own where those were in doubt. It's used in every method. The model with no outer waters uses the form from which that cluster was begun, which needn't be its own lowest. Except under its clusters, a species is described below as it is with no outer waters.", "outer_waters": "The learned potential searched about 250 arrangements of the outer waters on that form, and B3LYP-D4 relaxed the whole of the likeliest cluster in which the solute keeps its protons and ligands. Its vibrations are from one-sided differences of DFT's forces, less the potential's estimate of their anharmonic error. A solute X has the chemical potential of X(H₂O)₁₂, less that of (H₂O)₁₂ at a twelfth of the liquid's concentration. One minimum so stands for the liquid's many arrangements. Bound waters may come off as it relaxes, which leaves more than 12 outer ones, and those further ones are subtracted at water's own chemical potential. The solute's conformation isn't searched again among the waters, so it may keep an inner hydrogen bond that they would really open. A free ligand, or an ion with only water's ligands, usually has the mean of two or three independent searches. Any CCSD(T) value with outer waters is ωB97M-V's, plus what CCSD(T) changes in the reaction without them, in which each proton is for this counted as H₃O⁺ less H₂O. There is none if a species has another form among the waters.", "free_energies": "All methods share the terms for nuclear motion: a rigid rotor with B3LYP-D4's unscaled harmonic vibrations, from differences of its forces, with Grimme's free-rotor entropy for modes under about 100 cm⁻¹. Small imaginary wavenumbers, which waters' nearly free turns often give, count as real. The terms include the spin's multiplicity and the symmetry number, which for a complex and its clusters is that of its donors on the nearest ideal polyhedron, halved if it's chiral and its ligand isn't. A linear complex has the whole molecule's, if that is larger. Other forms, conformers and orbital degeneracy aren't counted. Solutes are at 1 mol/L, and water is the pure liquid.", "energies": "Final energies are single points by PySCF, in the def2-TZVPD basis with density fitting, in SMD's continuum of water at 25 °C, with SMD18's radii for Br and I and at least 2 Å for each metal. Elements past Kr have def2's scalar-relativistic core potentials, and there is no other relativity, no spin–orbit coupling and no counterpoise correction. The second continuum is C-PCM, with 1.2 times the van der Waals radii (1.32 Å for H, and at least 2.4 Å for metals) and no surface tensions. The values in a vacuum are on the same structures. There most ions with two or more negative charges don't bind their last electrons, which only the basis holds in. CCSD(T) is a composite estimate of its basis limit in a vacuum, with ωB97M-V's solvation energy added: Hartree–Fock in quadruple zeta, MP2's correlation extrapolated from triple and quadruple zeta (both by PySCF), and Psi4's DLPNO-CCSD(T) less its local MP2 in triple zeta, with its normal cut-offs, but for a tight one on pairs and looser ones on triples. The bases are jun-cc-pV(n+d)Z for H, B to F and Al to Cl, cc-pwCVnZ for the d block, and aug-cc-pwCVnZ less its highest diffuse shell for the heavier p block, with core potentials from Cu on. The d block's outer cores and the heavier p block's d shells are correlated, and other cores are frozen. On 14 small reactions of ours, the local approximation was 0.014 eV (0.6% of their mean size) from canonical CCSD(T) on average, and at most 0.04 eV (3%), and bound every complex a little too weakly.", "water": "With outer waters, a water molecule's chemical potential is the step from (H₂O)₁₂ to (H₂O)₁₃, by the means of about 16 searches of each. Without them, it's that of one molecule in the continuum, at 55.34 mol/L.", "properties": "Charges, spins and Wiberg's bond orders are of ωB97M-V's orbitals in SMD, in intrinsic atomic orbitals that are built on the free atoms' Hartree–Fock orbitals. The frontier levels are that calculation's too, where the lowest empty one is often a diffuse state, and the dipole is about the centre of mass.", "tests": "Of 464 species that were searched again with twice the starts, 13 came out over 14 kJ/mol lower with outer waters, which is 2.5 powers of ten in a constant, and 13 as much higher. The largest fall was 25 kJ/mol. Of 925 searches of outer waters on ions that had several, 1 ended over 25 kJ/mol above their middle one, or the lower of two. Such a stray is left out, but wouldn't be noticed in a complex with a ligand, which nearly always has only one. In 189 reactions with no outer waters, ωB97M-V/def2-QZVPPD was 2.9 kJ/mol from the main method on average (4.2% of their free energies' mean size). In 189 reactions with no outer waters, ωB97M-V by Psi4 was 0.9 kJ/mol from the main method on average (1.3% of their free energies' mean size).", "runs": "The runs below include those on rival forms, whose warnings needn't apply to the forms that are used."}, "doubts": ["Some of these results are doubtful; see the notes after them."], "results": [{"model": "with 12 outer waters", "equation": "[Au(H₂O)₄]³⁺ + C₂H₇NO ⇌ [Au(C₂H₇NO)(H₂O)₃]³⁺ + H₂O", "known_error": "Against 553 binding constants that were measured, or follow from measured constants, ωB97M-V's values with 12 outer waters were 2.5 powers of ten off on average (50% of their mean size), with a mean error of +1.8. The other methods' average misses were: PBE0-D3(BJ) 3.3, r²SCAN-D4 2.9, CCSD(T) 2.5 (on 131). Between like-charged cases that differ only in the ion or the ligand, the 2741 changes were off by 67% of their measured mean size, and 92% of the 1754 of a power of ten or more had the right sign. Within one oxidation state, the 2708 changes were off by 67% of their measured mean size, and 92% of the 1736 of a power of ten or more had the right sign. The check of ωB97M-V, whose marks were 2 powers of ten, 50% and 85%, was missed. For the 172 with a ligand that we class, like this one, as binding by two donors, the mean error was +2.3, with a standard deviation of 1.8. Too few have this case's charges or this ion or this ligand to give an error for those.", "scatter": "Independent searches of one solute's outer waters scatter by about 6 kJ/mol, which here is a standard deviation of about 1.3 in the value.", "log₁₀ K of binding": {"ωB97M-V": 14.4, "PBE0-D3(BJ)": 14.3, "r²SCAN-D4": 12.9}, "agreement": "The 3 methods agree in sign, and span 1.5, or 10% of ωB97M-V's value. They share the structures and the model of the water, whose errors aren't in that spread."}, {"model": "with no outer waters", "equation": "[Au(H₂O)₄]³⁺ + C₂H₇NO ⇌ [Au(C₂H₈NO)(OH)(H₂O)₂]³⁺ + H₂O", "known_error": "Against 553 binding constants that were measured, or follow from measured constants, ωB97M-V's values with no outer waters were 9.3 powers of ten off on average (185% of their mean size), with a mean error of +9.3. The other methods' average misses were: PBE0-D3(BJ) 10.0, r²SCAN-D4 10.1, LC-ωPBE-D3(BJ) 10.4, CCSD(T) 9.1 (on 188). Between like-charged cases that differ only in the ion or the ligand, the 2741 changes were off by 121% of their measured mean size, and 93% of the 1754 of a power of ten or more had the right sign. Within one oxidation state, the 2708 changes were off by 120% of their measured mean size, and 93% of the 1736 of a power of ten or more had the right sign. The check of ωB97M-V, whose marks were 2 powers of ten, 50% and 85%, was missed. For the 172 with a ligand that we class, like this one, as binding by two donors, the mean error was +9.8, with a standard deviation of 4.6. Too few have this case's charges or this ion or this ligand to give an error for those.", "log₁₀ K of binding": {"ωB97M-V": 27.7, "PBE0-D3(BJ)": 30.6, "r²SCAN-D4": 30.5, "LC-ωPBE-D3(BJ)": 29.0, "CCSD(T)": 29.8}, "agreement": "The 5 methods agree in sign, and span 2.9, or 10% of ωB97M-V's value. They share the structures and the model of the water, whose errors aren't in that spread.", "in_another_continuum": {"ωB97M-V in C-PCM": 36.8}}], "free_energy's_parts_kJ_per_mol": {"ωB97M-V energy in a vacuum": -451.2, "ωB97M-V SMD solvation": 283.8, "B3LYP-D4 nuclear motion, with spin and symmetry": 9.6, "total with no outer waters": -157.9, "ωB97M-V change to the model with outer waters": 75.7, "total with 12 outer waters": -82.2}, "species": [{"species": "[Au(H₂O)₄]³⁺", "spin": "singlet", "spins_tried": ["singlet"], "coordination_number": 4, "shape": "square planar", "bonds_to_the_centre": [{"donor": "H₂O", "B3LYP-D4_lengths_Å": [2.005, 2.006, 2.009, 2.01], "ωB97M-V_bond_orders": [0.42, 0.42, 0.41, 0.41]}], "ωB97M-V_charges_e": {"Au": 1.64, "H₂O, on average": 0.34}, "most_positive_proton": {"on": "O", "ωB97M-V_charge_e": 0.486, "B3LYP-D4_bond_length_Å": 0.983}, "ωB97M-V_levels_eV": {"highest filled": -14.018, "lowest empty": -3.319}, "ωB97M-V_dipole_D": 3.9, "ωB97M-V_SMD_solvation_energy_kJ_per_mol": -2178.4, "CCSD_T1_diagnostic": 0.0157, "B3LYP-D4_zero_point_energy_kJ_per_mol": 276.8, "B3LYP-D4_symmetric_stretch_of_the_bonds_to_the_centre_cm⁻¹": 516, "symmetry_number": 8, "searched": {"relaxations by the learned potential": 264, "constitutions ranked by DFT": 4, "forms that DFT began to relax": 7}, "its_clusters_with_outer_waters": [{"hydrogen_bonds_given_to_the_outer_waters": 8, "hydrogen_bonds_taken_from_them": 1, "ωB97M-V_charge_on_them_e": 1.13, "B3LYP-D4_bonds_to_the_centre_Å": {"H₂O": [1.992, 2.002, 2.002, 2.007]}, "ωB97M-V_chemical_potential_less_that_with_no_outer_waters_kJ_per_mol": -177.4}, {"hydrogen_bonds_given_to_the_outer_waters": 8, "hydrogen_bonds_taken_from_them": 0, "ωB97M-V_charge_on_them_e": 1.13, "B3LYP-D4_bonds_to_the_centre_Å": {"H₂O": [1.994, 1.999, 1.999, 2.001]}, "ωB97M-V_chemical_potential_less_that_with_no_outer_waters_kJ_per_mol": -181.1}, {"hydrogen_bonds_given_to_the_outer_waters": 8, "hydrogen_bonds_taken_from_them": 1, "ωB97M-V_charge_on_them_e": 1.11, "B3LYP-D4_bonds_to_the_centre_Å": {"H₂O": [1.993, 2.0, 2.009, 2.01]}, "ωB97M-V_chemical_potential_less_that_with_no_outer_waters_kJ_per_mol": -176.1}]}, {"species": "C₂H₇NO", "spin": "singlet", "the_ligands'_movable_protons_are_on": {"alcohol O": 1}, "most_positive_proton": {"on": "O", "ωB97M-V_charge_e": 0.397, "B3LYP-D4_bond_length_Å": 0.97}, "ωB97M-V_most_negative_donor's_charge_e": -0.72, "ωB97M-V_levels_eV": {"highest filled": -9.259, "lowest empty": 1.244}, "ωB97M-V_dipole_D": 1.69, "ωB97M-V_SMD_solvation_energy_kJ_per_mol": -39.8, "CCSD_T1_diagnostic": 0.0097, "B3LYP-D4_zero_point_energy_kJ_per_mol": 255.5, "symmetry_number": 1, "searched": {"relaxations by the learned potential": 132, "constitutions ranked by DFT": 2, "forms that DFT began to relax": 4}, "its_clusters_with_outer_waters": [{"hydrogen_bonds_given_to_the_outer_waters": 1, "hydrogen_bonds_taken_from_them": 3, "ωB97M-V_charge_on_them_e": -0.17, "ωB97M-V_chemical_potential_less_that_with_no_outer_waters_kJ_per_mol": 5.1}, {"hydrogen_bonds_given_to_the_outer_waters": 2, "hydrogen_bonds_taken_from_them": 3, "ωB97M-V_charge_on_them_e": -0.16, "ωB97M-V_chemical_potential_less_that_with_no_outer_waters_kJ_per_mol": 7.3}, {"hydrogen_bonds_given_to_the_outer_waters": 1, "hydrogen_bonds_taken_from_them": 2, "ωB97M-V_charge_on_them_e": -0.12, "ωB97M-V_chemical_potential_less_that_with_no_outer_waters_kJ_per_mol": 11.8}]}, {"species": "[Au(C₂H₈NO)(OH)(H₂O)₂]³⁺", "spin": "singlet", "spins_tried": ["singlet"], "coordination_number": 4, "shape": "square planar", "opposite_each_other": ["H₂O and OH", "H₂O and amine N of C₂H₈NO"], "bonds_to_the_centre": [{"donor": "amine N of C₂H₈NO", "B3LYP-D4_lengths_Å": [2.031], "ωB97M-V_bond_orders": [0.54]}, {"donor": "OH", "B3LYP-D4_lengths_Å": [1.975], "ωB97M-V_bond_orders": [0.52]}, {"donor": "H₂O", "B3LYP-D4_lengths_Å": [2.05, 2.06], "ωB97M-V_bond_orders": [0.32, 0.3]}], "ωB97M-V_charges_e": {"Au": 1.5, "C₂H₈NO": 1.26, "H₂O, on average": 0.26, "OH": -0.29}, "the_ligands'_movable_protons_are_on": {"alcohol O": 2}, "most_positive_proton": {"on": "O", "ωB97M-V_charge_e": 0.475, "B3LYP-D4_bond_length_Å": 0.979}, "ωB97M-V_levels_eV": {"highest filled": -12.26, "lowest empty": -2.308}, "ωB97M-V_dipole_D": 4.56, "ωB97M-V_SMD_solvation_energy_kJ_per_mol": -1903.7, "CCSD_T1_diagnostic": 0.0141, "B3LYP-D4_zero_point_energy_kJ_per_mol": 466.1, "symmetry_number": 1, "searched": {"relaxations by the learned potential": 176, "constitutions ranked by DFT": 9, "forms that DFT began to relax": 9}, "other_forms": [{"form": "[Au(C₂H₇NO)(H₂O)₃]³⁺", "spin": "singlet", "shape": "square planar", "donors": {"amine N of C₂H₇NO": 1, "H₂O": 3}, "the_ligands'_movable_protons_are_on": {"alcohol O": 1}, "free_energy_above_it_with_no_outer_waters_kJ_per_mol": {"ωB97M-V": 4.2, "PBE0-D3(BJ)": 4.7, "r²SCAN-D4": 5.6, "LC-ωPBE-D3(BJ)": 4.1}}], "B3LYP-D4_harmonic_wavenumbers_cm⁻¹": "121i 59 101 120 137 159 187 201 208 261 304 351 443 467 477 491 524 536 581 692 707 789 840 863 867 892 928 988 1040 1072 1082 1181 1216 1270 1304 1343 1405 1407 1422 1449 1480 1562 1582 1587 1730 3082 3092 3155 3176 3402 3464 3641 3652 3692 3704 3711 3724", "B3LYP-D4_atoms_Å": "Au 0.000 0.000 0.000; N 1.538 -1.078 0.774; C 2.892 -0.456 0.901; C 3.722 -0.488 -0.360; O 3.276 0.537 -1.298; H 1.205 -1.337 1.714; H 1.587 -1.955 0.231; H 2.777 0.561 1.298; H 3.420 -1.061 1.655; H 3.680 -1.469 -0.855; H 4.761 -0.247 -0.102; O -1.561 1.132 -0.725; O 0.924 0.237 -1.729; O -0.935 -0.203 1.813; H 3.845 0.565 -2.090; H -2.438 0.782 -0.468; H -1.554 1.194 -1.702; H 0.760 -0.551 -2.283; H 2.182 0.406 -1.598; H -1.738 -0.761 1.753; H -1.216 0.657 2.187", "its_clusters_with_outer_waters": [{"its_form_in_this_cluster": {"form": "[Au(C₂H₇NO)(H₂O)₃]³⁺", "spin": "singlet", "shape": "square planar", "donors": {"amine N of C₂H₇NO": 1, "H₂O": 3}, "the_ligands'_movable_protons_are_on": {"alcohol O": 1}}, "hydrogen_bonds_given_to_the_outer_waters": 8, "hydrogen_bonds_taken_from_them": 0, "ωB97M-V_charge_on_them_e": 0.88, "B3LYP-D4_bonds_to_the_centre_Å": {"amine N of C₂H₇NO": [2.031], "H₂O": [1.997, 2.017, 2.049]}, "ωB97M-V_chemical_potential_less_that_with_no_outer_waters_kJ_per_mol": -103.4}], "the_first_cluster's_B3LYP-D4_atoms_Å": "Au 0.000 0.000 0.000; N 1.494 -1.112 0.809; C 2.876 -0.551 0.872; C 3.750 -0.955 -0.297; O 3.340 -0.313 -1.509; H 1.175 -1.353 1.768; H 1.462 -2.016 0.270; H 2.820 0.542 0.978; H 3.330 -0.950 1.792; H 3.725 -2.049 -0.427; H 4.784 -0.660 -0.058; O -1.568 1.065 -0.778; O 0.862 -0.076 -1.800; O -0.889 0.067 1.810; H 3.636 -0.858 -2.293; H -2.398 0.448 -0.724; H -1.429 1.254 -1.759; H 0.523 -0.954 -2.272; H 1.894 -0.158 -1.705; H -1.602 -0.672 1.829; H -1.382 0.961 1.902; O -2.618 -1.830 1.665; H -2.056 -2.651 1.619; H -3.221 -1.950 2.415; O 0.737 -2.321 3.295; H 0.207 -1.840 3.951; H 1.461 -2.724 3.800; O -2.174 2.288 1.867; H -1.730 3.030 2.308; H -2.152 2.500 0.918; O -3.491 -0.598 -0.654; H -4.396 -0.212 -0.534; H -3.293 -1.122 0.156; O 3.983 -1.837 -3.586; H 4.585 -1.425 -4.224; H 3.186 -2.089 -4.106; O -2.509 -1.220 -3.238; H -2.192 -0.316 -3.438; H -2.917 -1.130 -2.349; O -0.014 -2.183 -2.843; H -0.957 -1.951 -3.060; H 0.467 -2.375 -3.683; O -5.974 0.472 -0.319; H -5.942 1.357 0.080; H -6.454 0.599 -1.153; O -0.809 -3.809 1.566; H -0.227 -3.414 2.260; H -1.046 -4.692 1.888; O -1.231 1.349 -3.368; H -1.446 2.177 -3.827; H -0.278 1.207 -3.502; O 1.668 -2.611 -4.963; H 1.501 -2.077 -5.757; H 1.724 -3.526 -5.286; O 0.984 -3.503 -0.572; H 0.273 -3.725 0.068; H 0.533 -3.149 -1.368"}], "notes_on_the_results": {"doubts": ["[Au(C₂H₈NO)(OH)(H₂O)₂]³⁺: It has an imaginary wavenumber of 121i cm⁻¹, which was counted as real, so it may not be a minimum."]}, "run_times": ["a search by a learned potential (OrbMol-v2, with a cheap continuum), with single points by B3LYP-D4 in C-PCM water in PySCF, 3 runs (3 to 13 atoms): 18 to 87 s each on 8 vCPUs (AMD EPYC, Intel Xeon).", "relaxation of the likeliest forms by B3LYP-D4 in C-PCM water, in PySCF, 3 runs (3 to 13 atoms): 17 to 356 s each on 4 vCPUs (AMD EPYC, Intel Xeon).", "a search by a learned potential (OrbMol-v2, with a cheap continuum), with single points and forces by B3LYP-D4 in C-PCM water in PySCF, 2 runs (16 to 24 atoms): 75 to 384 s each on 8 vCPUs (AMD EPYC, Intel Xeon).", "relaxation of the likeliest forms by B3LYP-D4 in C-PCM water, in PySCF, 3 runs (16 to 24 atoms): 120 to 444 s each on 8 vCPUs (AMD EPYC).", "vibrations by B3LYP-D4 in C-PCM water, in PySCF, 3 runs (3 to 13 atoms): 5 to 308 s each on 4 vCPUs (AMD EPYC).", "def2-TZVPD single points in PySCF, in four functionals in SMD water, and in ωB97M-V also in C-PCM and a vacuum, 11 runs (3 to 21 atoms): 11 to 738 s each on 4 vCPUs (AMD EPYC, Intel Xeon).", "a search of outer waters by a learned potential (OrbMol-v2, with a cheap continuum), 8 runs (47 to 57 atoms): 633 to 1,370 s each on 32 vCPUs (AMD EPYC, Intel Xeon).", "relaxation with outer waters by B3LYP-D4 in C-PCM water, in PySCF, 8 runs (47 to 57 atoms): 538 to 1,170 s each on 16 vCPUs (AMD EPYC, Intel Xeon).", "vibrations with outer waters by B3LYP-D4 in C-PCM water, in PySCF, 11 runs (47 to 57 atoms): 932 to 2,816 s each on 32 vCPUs (AMD EPYC, Intel Xeon).", "def2-TZVPD single points in PySCF, in three functionals in SMD water, 8 runs (47 to 57 atoms): 525 to 1,817 s each on 16 vCPUs (AMD EPYC, Intel Xeon).", "vibrations by B3LYP-D4 in C-PCM water, in PySCF, 2 runs (21 atoms): 279 to 317 s each on 16 vCPUs (AMD EPYC)."]}